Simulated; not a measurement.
{"layers_of": "CH3O", "formula": "CH3O", "series": "Only the coverage changes.", "face": "hexagonal MoSi₂(10-11)", "about": "Part of a network of reactions for the thermal atomic layer deposition of MoSi2 on itself. The slab was cut from the crystal at rev-vdW-DF2's lattice (a = 4.612, c = 6.600 Å), and is 6.8 Å thick, with its lowest 45% of atoms held and Si outermost. In rev-vdW-DF2 it had the lowest surface energy, by only 0.7%, of 24 endings of 6 low-index faces that aren't polar, each in its smallest cell, at chemical potentials midway between those of the film's equilibria with its two neighbouring solids. In rev-vdW-DF2's tests of this slab with Cl, CO and an adatom, a finer k-mesh than the energies' moved an energy of adsorption by up to 0.02 eV (1.5%), a wider cell (where the site was the same) by 0.02 eV (1.3%), and more held layers by 0.03 eV (2.0%), where the percentages are of those energies' mean size. The solid MoSi2 of a cycle's reactions is the usual form, against which this one's static energy is +0.028 eV an atom in rev-vdW-DF2. The film is taken to be this form of the crystal, though it may grow in another, or be amorphous.", "method": "Plane-wave PAW DFT in our DFT code. rev-vdW-DF2 made the structures and vibrations, from starts that learned potentials proposed, and r²SCAN+rVV10, optB88-vdW and RPBE are single points on those structures. optB88-vdW is close kin to rev-vdW-DF2, so their agreement shows little. RPBE has no dispersion, so it binds large fragments too weakly, to the slab and to each other. A star marks what is adsorbed. Energies are electronic, with no zero-point energy unless they say so. PET-MAD ran with D3 dispersion. The slab is Mo18Si42, with its lowest 27 atoms held, in a cell of 1.07 nm² by 25 Å, with a dipole correction. Its k-mesh is 2×2 shifted for structures and 3×3 for energies, which are extrapolated from a Gaussian smearing of 0.2 eV. Each energy had a search for lower electronic states. rev-vdW-DF2's also tested for a magnet, and the other methods have spin only where it found one. Each layer is the lowest that was found with every copy whole and touching the slab, and with no atom of the slab over about 1.8 Å from its site. It has to repeat with the cell, so an order that doesn't fit is missed. Copies may not come within bonding distance, of about 1.25 single bonds, except by metal, Si or B atoms, or as bare P. Nothing here tests a layer against breaking up, or against a compound of the film.", "known_errors": ["Against 9 binding energies of H, O and small molecules on Ru, Rh and Ir, derived from measurements, the mean absolute error was 0.33 eV (29% of the mean size) in rev-vdW-DF2, 0.49 (43%) in r²SCAN+rVV10, 0.33 (29%) in optB88-vdW and 0.29 (25%) in RPBE. In rev-vdW-DF2, all of them were too strong. RPBE's error is mostly that of NH₃ and two alkanes, which it binds too weakly or not at all. In rev-vdW-DF2, 7 differences between them of over 0.2 eV (0.61 on average) were 25% off, and 100% had the right sign. So rev-vdW-DF2 missed our pass mark (0.2 eV and 25%, with differences under 50% off and 85% right in sign). Trends between faces are barely tested. No measured case had a halogen, a precursor or a large ligand, or was on Mo or a compound.", "Against the 7 densest layers seen in vacuum on Ru and Rh, the mean absolute error was 0.10 of a layer (17% of the mean size) in rev-vdW-DF2, 0.14 (23%) in r²SCAN+rVV10, 0.10 (17%) in optB88-vdW and 0.08 (14%) in RPBE. Ours end where one more molecule binds by under 30 kT, partly at assumed temperatures, and Cl's and Br's were 56% and 31% too dense in rev-vdW-DF2, though slow sticking may limit the measured ones. Against 2 measured falls of binding with coverage on Ru, the mean absolute error was 0.18 eV (41% of the mean size) in rev-vdW-DF2, 0.15 (34%) in r²SCAN+rVV10, 0.18 (40%) in optB88-vdW and 0.07 (16%) in RPBE. So rev-vdW-DF2 met our pass mark (20% in the layers, and 0.2 eV and 50% in the falls). No measured case was of a large ligand, or on Mo or a compound.", "For 42 random fragments and faces, a search twice as long from another seed differed by 0.010 eV a copy on average over 216 counts (4% of their mean change with coverage), and 0.24 at worst, where no atom of the slab had moved by over 0.8 Å. Where one had, it was 0.037 eV a copy on average over 69 counts (11% of their mean change with coverage), and 0.23 at worst.", "In 54 random cases with no spin in the narrower cells, VASP's r²SCAN+rVV10 gave the changes in a copy's mean energy with coverage within 0.011 eV of this program's on average (2.4% of their mean size), and 0.05 eV at worst."], "search": "At each count the learned potential PET-MAD began 64 to 112 relaxations, of ordered and random arrangements and of changes to the lowest. Another learned potential also ranked the lowest, with short anneals. DFT relaxed up to 5 of each count, and a lower one may exist.", "reaction": "CH4(g) + H2O(g) → CH3O* + 1.5 H2(g)", "how_to_read": "A further copy's energy is the mean for those added since the row before. Structures have z from the clean slab's highest atom, and leave out H. Distances between copies leave out H. Only the last listed copy vibrates, with everything else still, and it needn't be a typical one.", "clean_face_in_rev-vdW-DF2": {"sides_Å": [[10.36, 0.0], [-1.12, 10.3]], "repeats_of_its_smallest_cell": 3, "work_function_eV": 5.07, "highest_atoms_Å": "Si 7.35 4.27 -2.24; Si 4.27 0.84 -2.24; Si 0.07 7.71 -2.24; Mo 5.42 5.99 -2.35; Mo 2.34 2.56 -2.35; Mo 8.50 9.43 -2.35; Mo 9.78 3.63 -1.65; Mo 6.70 0.19 -1.65; Mo 2.50 7.06 -1.65; Mo 5.26 3.06 -1.21; Mo 1.06 9.92 -1.21; Mo 8.34 6.49 -1.21; Si 0.32 1.28 -1.00; Si 6.47 8.15 -1.00; Si 3.40 4.71 -1.00; Si 7.66 2.41 -0.60; Si 3.46 9.27 -0.60; Si 0.38 5.84 -0.60; Si 1.50 3.45 0.00; Si 8.78 0.02 0.00; Si 4.57 6.89 0.00; Si 6.31 5.17 0.00; Si 3.23 1.74 0.00; Si 9.38 8.61 0.00"}, "layers": [{"copies": 1, "per_nm²": 0.9, "each_further_copy_eV": {"rev-vdW-DF2": -0.18, "r²SCAN+rVV10": -0.24, "optB88-vdW": -0.3, "RPBE": 0.63, "range": "0.93 eV, 276% of their mean size (0.12 eV without RPBE)", "signs": "differ, but only by RPBE's"}, "in_rev-vdW-DF2": {"copies_by_their_bonds": {"O to 1 Mo and 1 Si": 1}, "bonds_to_the_slab_Å": {"O–Mo": "2.25", "O–Si": "1.74"}, "mean_bader_charge_e": -0.79, "work_function_eV": 4.5, "largest_move_of_a_slab_atom_Å": 0.55, "the_last_copy's_wavenumbers_cm-1": "55 138 163 226 285 487 1002 1128 1160 1419 1424 1441 2925 3001 3016", "structure_Å": "C 7.75 5.76 1.97; O 7.37 5.56 0.60"}}, {"copies": 2, "per_nm²": 1.9, "each_further_copy_eV": {"rev-vdW-DF2": -0.08, "r²SCAN+rVV10": -0.15, "optB88-vdW": -0.2, "RPBE": 0.76, "range": "0.96 eV, 323% of their mean size (0.12 eV without RPBE)", "signs": "differ, but only by RPBE's"}, "mean_of_all_copies_eV": {"rev-vdW-DF2": -0.13, "r²SCAN+rVV10": -0.2, "optB88-vdW": -0.25, "RPBE": 0.7}, "in_rev-vdW-DF2": {"copies_by_their_bonds": {"O to 1 Mo and 1 Si": 2}, "bonds_to_the_slab_Å": {"O–Mo": "2.26", "O–Si": "1.74"}, "to_the_nearest_other_copy_Å": "4.60", "mean_bader_charge_e": -0.8, "work_function_eV": 4.0, "largest_move_of_a_slab_atom_Å": 0.58, "the_last_copy's_wavenumbers_cm-1": "61 145 163 231 285 489 1008 1129 1159 1416 1422 1439 2918 2991 3013", "structure_Å": "C 0.54 8.93 1.95; O 0.08 8.94 0.59; C 4.62 2.47 1.99; O 4.31 2.15 0.62"}}, {"copies": 3, "per_nm²": 2.8, "each_further_copy_eV": {"rev-vdW-DF2": 0.06, "r²SCAN+rVV10": -0.01, "optB88-vdW": -0.06, "RPBE": 0.94, "range": "1.00 eV, 374% of their mean size (0.12 eV without RPBE)", "signs": "differ"}, "mean_of_all_copies_eV": {"rev-vdW-DF2": -0.07, "r²SCAN+rVV10": -0.13, "optB88-vdW": -0.18, "RPBE": 0.78}, "in_rev-vdW-DF2": {"copies_by_their_bonds": {"O to 1 Mo and 1 Si": 3}, "bonds_to_the_slab_Å": {"O–Mo": "2.25", "O–Si": "1.74"}, "to_the_nearest_other_copy_Å": "4.52", "mean_bader_charge_e": -0.81, "work_function_eV": 3.56, "largest_move_of_a_slab_atom_Å": 0.53, "the_last_copy's_wavenumbers_cm-1": "49 137 163 220 285 501 1027 1129 1160 1415 1420 1438 2907 2976 2996", "structure_Å": "C 4.75 2.11 1.96; O 4.30 2.09 0.60; C 0.55 8.97 1.96; O 0.10 8.96 0.60; C 7.83 5.54 1.96; O 7.38 5.53 0.60"}}, {"copies": 6, "per_nm²": 5.6, "mean_of_all_copies_eV": {"rev-vdW-DF2": -0.03, "r²SCAN+rVV10": -0.05, "optB88-vdW": -0.17, "RPBE": 0.76}, "in_rev-vdW-DF2": {"copies_by_their_bonds": {"O to 1 Si": 3, "O to 1 Mo and 1 Si": 2, "O to 2 Si": 1}, "bonds_to_the_slab_Å": {"O–Mo": "2.30 to 2.51", "O–Si": "1.66 to 1.85"}, "to_the_nearest_other_copy_Å": "2.64 to 3.29", "mean_bader_charge_e": -0.83, "work_function_eV": 3.47, "largest_move_of_a_slab_atom_Å": 1.42, "the_last_copy_is_bonded": "O to 1 Mo and 1 Si", "the_last_copy's_wavenumbers_cm-1": "100 167 179 236 281 493 1000 1133 1164 1416 1421 1447 2903 2971 3026", "structure_Å": "C 8.11 6.40 3.07; O 8.70 7.51 2.41; C 6.54 9.77 2.32; O 7.64 9.98 1.43; C 1.40 6.42 2.11; O 0.31 6.26 1.17; C 0.30 9.56 2.08; O -0.05 8.89 0.84; C 8.88 2.87 2.10; O 7.72 2.64 1.31; C 4.51 2.61 2.00; O 4.33 2.15 0.65"}}, {"copies": 7, "per_nm²": 6.6, "mean_of_all_copies_eV": {"rev-vdW-DF2": 0.04, "r²SCAN+rVV10": 0.02, "optB88-vdW": -0.08, "RPBE": 0.87}, "in_rev-vdW-DF2": {"copies_by_their_bonds": {"O to 1 Si": 3, "O to 2 Si": 2, "O to 1 Mo and 1 Si": 2}, "bonds_to_the_slab_Å": {"O–Mo": "2.32 to 2.50", "O–Si": "1.66 to 1.90"}, "to_the_nearest_other_copy_Å": "2.62 to 3.03", "mean_bader_charge_e": -0.84, "work_function_eV": 3.06, "largest_move_of_a_slab_atom_Å": 1.42, "the_last_copy_is_bonded": "O to 1 Mo and 1 Si", "the_last_copy's_wavenumbers_cm-1": "131 174 195 265 303 529 1005 1136 1164 1410 1418 1441 2922 3005 3033", "structure_Å": "C 8.16 6.35 3.07; O 8.70 7.50 2.43; C 6.71 9.78 2.44; O 7.70 9.96 1.43; C 1.47 6.60 2.03; O 0.34 6.31 1.18; C 2.15 3.00 2.51; O 1.81 2.50 1.20; C 0.22 9.62 2.07; O -0.06 8.90 0.85; C 8.97 2.90 2.04; O 7.79 2.67 1.29; C 5.01 1.57 1.81; O 4.35 2.16 0.68"}}, {"copies": 9, "per_nm²": 8.4, "mean_of_all_copies_eV": {"rev-vdW-DF2": 0.13, "r²SCAN+rVV10": 0.12, "optB88-vdW": -0.01, "RPBE": 0.97}, "in_rev-vdW-DF2": {"copies_by_their_bonds": {"O to 1 Si": 5, "O to 1 Mo and 1 Si": 2, "O to 2 Si": 2}, "bonds_to_the_slab_Å": {"O–Mo": "2.29 to 2.49", "O–Si": "1.66 to 2.03"}, "to_the_nearest_other_copy_Å": "2.63 to 3.46", "mean_bader_charge_e": -0.83, "work_function_eV": 3.01, "largest_move_of_a_slab_atom_Å": 1.42, "the_last_copy_is_bonded": "O to 1 Si", "the_last_copy's_wavenumbers_cm-1": "139 159 184 253 272 514 1065 1139 1144 1413 1437 1449 2930 2996 3003", "structure_Å": "C 0.36 9.59 2.03; O 0.00 8.91 0.80; C 7.96 3.53 2.20; O 7.71 2.43 1.35; C 4.57 9.92 2.07; O 3.45 9.47 1.32; C 8.99 6.55 3.47; O 8.76 7.47 2.42; C 1.14 3.11 3.15; O 0.61 3.66 1.96; C 4.40 2.72 1.95; O 4.27 2.19 0.63; C 5.43 6.55 2.42; O 5.08 6.01 1.13; C 1.59 6.57 1.96; O 0.41 6.33 1.14; C 8.83 0.15 2.70; O 8.80 -0.48 1.43"}}, {"copies": 10, "per_nm²": 9.4, "mean_of_all_copies_eV": {"rev-vdW-DF2": 0.18, "r²SCAN+rVV10": 0.16, "optB88-vdW": 0.03, "RPBE": 1.04}, "in_rev-vdW-DF2": {"copies_by_their_bonds": {"O to 1 Si": 6, "O to 2 Si": 3, "O to 1 Mo and 1 Si": 1}, "bonds_to_the_slab_Å": {"O–Mo": "2.28", "O–Si": "1.66 to 1.96"}, "to_the_nearest_other_copy_Å": "2.59 to 2.92", "mean_bader_charge_e": -0.84, "work_function_eV": 2.74, "largest_move_of_a_slab_atom_Å": 1.61, "the_last_copy_is_bonded": "O to 1 Si", "the_last_copy's_wavenumbers_cm-1": "130 171 200 232 288 497 1064 1162 1169 1411 1421 1447 2861 2925 2940", "structure_Å": "C 4.96 7.04 2.50; O 4.37 6.36 1.41; C 7.64 1.96 2.54; O 7.37 2.67 1.32; C 0.46 9.70 1.89; O 0.14 9.06 0.63; C 8.02 8.76 3.15; O 8.68 8.02 2.15; C 2.54 2.57 2.46; O 2.08 2.80 1.11; C 5.37 3.83 3.79; O 5.24 3.80 2.39; C -0.06 3.59 3.54; O -0.23 3.14 2.21; C 7.89 5.36 2.19; O 7.10 5.27 0.99; C 1.43 6.15 2.11; O 0.88 5.29 1.07; C 5.42 -0.15 1.96; O 4.61 -1.06 1.25"}}, {"copies": 12, "per_nm²": 11.2, "mean_of_all_copies_eV": {"rev-vdW-DF2": 0.34, "r²SCAN+rVV10": 0.31, "optB88-vdW": 0.2, "RPBE": 1.31}, "in_rev-vdW-DF2": {"copies_by_their_bonds": {"O to 1 Si": 6, "O to 1 Mo and 1 Si": 3, "O to 2 Si": 3}, "bonds_to_the_slab_Å": {"O–Mo": "2.24 to 2.33", "O–Si": "1.67 to 1.97"}, "to_the_nearest_other_copy_Å": "2.54 to 2.72", "mean_bader_charge_e": -0.84, "work_function_eV": 2.29, "largest_move_of_a_slab_atom_Å": 1.54, "the_last_copy_is_bonded": "O to 1 Si", "the_last_copy's_wavenumbers_cm-1": "198 242 308 323 374 513 1017 1128 1150 1415 1446 1460 2918 2981 3015", "structure_Å": "C 3.87 7.70 2.86; O 4.36 6.97 1.76; C 5.17 4.81 3.19; O 5.18 4.35 1.86; C 7.89 5.07 1.79; O 7.21 5.62 0.66; C 7.66 -1.46 3.09; O 7.03 -1.05 1.90; C 9.34 7.48 3.55; O 9.08 7.50 2.18; C 10.25 0.24 1.90; O 9.43 -0.57 1.02; C 1.94 5.53 1.85; O 0.75 5.15 1.16; C 4.74 1.34 1.69; O 4.22 2.10 0.62; C 1.22 8.80 1.74; O 0.35 8.83 0.62; C 9.81 3.78 3.54; O 9.86 3.14 2.29; C 2.20 2.61 2.61; O 1.76 2.68 1.23; C 7.51 1.58 3.00; O 7.73 1.42 1.61"}}, {"copies": 13, "per_nm²": 12.2, "mean_of_all_copies_eV": {"rev-vdW-DF2": 0.46, "r²SCAN+rVV10": 0.44, "optB88-vdW": 0.31, "RPBE": 1.47}, "in_rev-vdW-DF2": {"copies_by_their_bonds": {"O to 1 Si": 6, "O to 2 Si": 5, "O to 1 Mo and 1 Si": 2}, "bonds_to_the_slab_Å": {"O–Mo": "2.33 to 2.34", "O–Si": "1.67 to 2.18"}, "to_the_nearest_other_copy_Å": "2.50 to 2.68", "mean_bader_charge_e": -0.85, "work_function_eV": 2.22, "largest_move_of_a_slab_atom_Å": 1.54, "the_last_copy_is_bonded": "O to 2 Si", "the_last_copy's_wavenumbers_cm-1": "260 314 349 378 458 599 940 1128 1167 1411 1451 1462 3038 3133 3192", "structure_Å": "C 2.89 3.65 1.88; O 2.13 2.85 0.97; C 6.74 1.76 3.14; O 7.12 1.59 1.80; C 8.18 4.66 1.54; O 7.33 5.29 0.59; C 2.83 7.34 3.58; O 2.96 6.65 2.37; C 3.01 1.02 2.99; O 3.76 1.11 1.81; C 8.63 7.49 3.51; O 8.92 7.38 2.14; C 0.56 5.41 2.74; O 0.74 5.01 1.37; C 4.65 9.44 2.10; O 3.94 8.68 1.09; C -0.03 2.59 3.47; O -0.22 2.66 2.07; C 8.18 10.17 2.38; O 7.84 9.49 1.15; C 0.90 8.75 1.72; O 0.00 9.07 0.67; C 5.27 4.50 3.47; O 5.69 4.04 2.21; C 5.89 6.91 2.03; O 5.05 6.24 1.04"}}, {"copies": 15, "per_nm²": 14.1, "mean_of_all_copies_eV": {"rev-vdW-DF2": 0.7, "r²SCAN+rVV10": 0.67, "optB88-vdW": 0.55, "RPBE": 1.77}, "in_rev-vdW-DF2": {"copies_by_their_bonds": {"O to 1 Si": 9, "O to 2 Si": 3, "O to 1 Mo and 1 Si": 3}, "bonds_to_the_slab_Å": {"O–Mo": "2.25", "O–Si": "1.69 to 1.82"}, "to_the_nearest_other_copy_Å": "2.51 to 2.56", "mean_bader_charge_e": -0.84, "work_function_eV": 2.09, "largest_move_of_a_slab_atom_Å": 1.5, "the_last_copy_is_bonded": "O to 1 Si", "the_last_copy's_wavenumbers_cm-1": "202 226 251 282 316 490 1101 1128 1155 1425 1444 1449 2842 2896 3125", "structure_Å": "C 2.80 3.52 2.06; O 1.96 2.84 1.10; C 3.47 8.94 2.87; O 3.77 8.54 1.53; C 8.96 10.38 2.06; O 8.11 9.71 1.10; C -0.05 2.88 3.77; O -0.25 2.91 2.38; C 5.11 1.47 1.48; O 4.26 2.05 0.51; C 0.90 8.33 1.48; O 0.06 8.92 0.51; C 8.63 7.67 3.35; O 8.86 7.43 2.00; C 5.55 4.24 3.35; O 5.78 3.99 2.00; C 6.11 9.75 3.77; O 5.91 9.78 2.38; C 3.03 6.31 3.77; O 2.83 6.34 2.38; C 0.39 5.51 2.87; O 0.69 5.11 1.53; C 7.67 2.08 2.87; O 7.97 1.68 1.53; C 5.88 6.95 2.06; O 5.03 6.27 1.10; C 8.18 4.90 1.48; O 7.34 5.48 0.52; C 2.47 0.81 3.35; O 2.70 0.56 2.00"}}], "denser_layers": "With 16 copies PET-MAD's relaxations left no such layer: one of the slab's atoms left its site (17 starts); two copies came within bonding distance (15 starts). DFT didn't try that count. So the last row is where the search ended, and a real layer may saturate before or after it.", "lower_structures": ["In rev-vdW-DF2, with 10 in the cell, a start in which one of the slab's atoms left its site ended 0.34 eV a cell lower, so that layer is at best metastable."], "whether_the_methods_agree_on_further_copies": {"margin_eV": 0.05, "on_each_member's_sign": {"agree": 0, "disagree": 3}, "on_each_pair's_order": {"agree": 3, "disagree": 0}}, "doubts": ["Some of these results are doubtful; see the notes after them."], "notes_on_the_results": {"doubts": ["With 6, 7, 9, 10, 12, 13, 15 in the cell, atoms of the slab move by up to 1.6 Å, which the listed structures don't show. So those energies include a lifting of atoms or a rebuilding of the face, which wasn't searched for itself. They can lie several eV a cell above the lowest, so no further copy's energy is listed between such a row and the next."]}, "run_times": ["a search for a fragment's layers with the learned potential PET-MAD (150 atoms): 6,548 s on 16 vCPUs (AMD EPYC).", "anneals by molecular dynamics, and relaxations with a learned potential, and not DFT, 10 runs (65 to 135 atoms): 98 to 161 s each on one shared H100.", "relaxations with a learned potential, and not DFT, 10 runs (65 to 135 atoms): 1 to 2 s each on one shared H100.", "rev-vdW-DF2 relaxation of a slab in our DFT code, 41 runs (60 to 135 atoms): 35 to 694 s each on 16 vCPUs (AMD EPYC, Intel Xeon).", "rev-vdW-DF2 single point on a slab in our DFT code, with a search for lower electronic states, 12 runs (60 to 135 atoms): 21 to 429 s each on 16 vCPUs (AMD EPYC, Intel Xeon).", "r²SCAN+rVV10 single point on a slab in our DFT code, with a search for lower electronic states, 11 runs (60 to 135 atoms): 77 to 515 s each on 16 vCPUs (AMD EPYC, Intel Xeon).", "optB88-vdW single point on a slab in our DFT code, with a search for lower electronic states, 11 runs (60 to 135 atoms): 31 to 95 s each on 16 vCPUs (AMD EPYC, Intel Xeon).", "RPBE single point on a slab in our DFT code, with a search for lower electronic states, 11 runs (60 to 135 atoms): 20 to 60 s each on 16 vCPUs (AMD EPYC, Intel Xeon).", "rev-vdW-DF2 force constants of an adsorbate by finite differences in our DFT code, 10 runs (65 to 135 atoms): 264 to 676 s each on 16 vCPUs (AMD EPYC, Intel Xeon)."]}